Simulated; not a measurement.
{"formula": "MgCd3O4", "space_group": "P-43m", "property": "surface energy and band edges", "of": {"face": "(1 1 0)", "terminations": ["MgCdO2, with O at 1.62 Å beneath it as cut", "O, with 2 Cd at 0.13 Å beneath it as cut"]}, "method": {"name": "r²SCAN on a slab, with HSE06 for the band edges that are marked so", "program": "dft", "known_error": "In our tests on ten faces, ionisation energies were on average 0.4 eV off in HSE06 and 0.8 in r²SCAN, and up to 1.1 and 1.7 too low (MgO), and seven faces' affinities 0.3 and 0.4 eV off on average, and up to 0.9 and 1.2; the surface energy is untested."}, "notes": ["The band edges are the crystal's own, and leave out the face's states in the gap, which either side may hold.", "The cut breaks 8.7 Cd–O (2.20 Å) and 2.9 Mg–O (1.98 Å) bonds per nm², for the two new faces together.", "The slab's two sides differ, so its energy and stress are their means, and any pair of numbers is in the order of the terminations.", "The slab is bare and stoichiometric. A learned potential (PET-OMat) chose its cut and starting positions, from which r²SCAN relaxed it, with its middle held. A reconstruction may have been missed.", "The remaining notes are on the crystal's structure and ground state.", "The gap of an oxide of Zn, Cd, In or tetravalent Sn in r²SCAN is often half the real one."], "caution": "The crystal's structure or ground state is in some doubt; see the notes after the results.", "structure": {"cell": {"a": 4.938}, "sites": [["Mg", "1a", 0, 0, 0], ["Cd", "3c", 0, 0.5, 0.5], ["O", "4e", 0.2315, 0.2315, 0.2315]], "relaxed_in": "r²SCAN", "starting_structure": "a calculated one from the Alexandria database", "slab": {"atoms": 40, "thickness_A": 17.5, "surface_cell": {"a": 4.94, "b": 6.98, "gamma": 90.0}}}, "values": {"mean_surface_energy_J_per_m2": 1.04, "ionisation_energy_eV": [5.9, 6.04], "electron_affinity_eV": [5.04, 5.18], "ionisation_energy_hse06_eV": [6.56, 6.67], "electron_affinity_hse06_eV": [4.73, 4.84], "filled_surface_states_above_valence_top_eV": 0.26, "mean_tensile_surface_stress_averaged_over_directions_N_per_m": -0.7, "outer_atoms_move_out_from_slab_middle_A": [{"Mg": -0.25, "O": -0.01, "Cd": -0.17}, {"O": -0.07}]}, "ground_state": {"method": "r²SCAN", "program": "dft", "energy_above_hull_meV_per_atom": 110, "magnetic_order": "none"}, "notes_on_the_results": {"notes": ["The remaining notes are on the crystal's structure and ground state.", "Another structure of this formula, one built by analogy with a form of CaCd₃O₄, in space group Cmmm, lies 49 meV per atom below the crystal."]}, "run_times": {"this_property": ["The learned potential PET-OMat, first guess at the structure, which DFT may not use (8 atoms): 8 s on 4 vCPUs (Intel Xeon).", "The learned potential PET-OMat, screening and relaxations of candidate slabs, 4 runs (at most 128 atoms): from 55 s to 5.2 min (both of those: 1 face) on 16 vCPUs (AMD EPYC), summing to 13 min.", "r²SCAN single point, 13 runs: from 18 s (40 atoms, 8 k-points, cell with vacuum) to 1.9 min (72 atoms, 56 k-points, cell with vacuum) on 16 vCPUs (AMD EPYC), summing to 11 min.", "r²SCAN single point, 6 runs: from 9 s (8 atoms, 252 k-points) to 2.3 min (8 atoms, 1,848 k-points) on 4 vCPUs (AMD EPYC), summing to 4.0 min.", "r²SCAN single point, 2 runs (8 atoms): 9 s (300 k-points) and 24 s (340 k-points) on 4 vCPUs (Intel Xeon 6975P-C).", "r²SCAN single point (24 atoms, 30 k-points, cell with vacuum): 12 s on 16 vCPUs (AMD EPYC).", "r²SCAN relaxation in a fixed cell (24 atoms, 20 k-points, cell with vacuum, 4 steps): 4.1 min on 4 vCPUs (AMD EPYC 7571).", "r²SCAN relaxation in a fixed cell, 7 runs (cell with vacuum): from 13 s (24 atoms, 25 k-points, 4 steps) to 2.1 min (128 atoms, 6 k-points, 5 steps) on 16 vCPUs (AMD EPYC), summing to 5.7 min.", "r²SCAN single point with band energies, 4 runs (cell with vacuum): from 33 s (40 atoms, 36 k-points, bands at 20 k-points) to 3.8 min (128 atoms, 9 k-points, bands at 12 k-points) on 16 vCPUs (AMD EPYC), summing to 7.1 min.", "r²SCAN single point with band energies, 2 runs (8 atoms, bands at 1 k-point): 6 s (128 k-points) and 6 s (256 k-points) on 4 vCPUs (AMD EPYC).", "HSE06 single point (8 atoms, 128 k-points): 13 s on 16 vCPUs (AMD EPYC).", "HSE06 single point with band energies (8 atoms, 128 k-points, bands at 1 k-point): 17 s on 16 vCPUs (AMD EPYC).", "HSE06 single point, 4 runs (cell with vacuum): from 48 s (24 atoms, 12 k-points) to 3.7 min (80 atoms, 4 k-points) on 16 vCPUs (AMD EPYC), summing to 7.7 min.", "Together these used 13 vCPU-hours.", "These runs were for 5 cuts of its faces together."]}}